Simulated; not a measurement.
{"property": "segregation of a dopant, solute or vacancy to a planar fault", "host": "Ru", "host_structure": "hcp", "fault": "I1 stacking fault on (0 0 0 1)", "guest": "Ir on a site of Ru", "series": ["Guests on sites of Ru at the I1 stacking fault on (0 0 0 1) in hcp Ru"], "definition": "A segregation energy is that of the cell with the guest at a site, less that with it at the reference, 10.7 Å from the fault's middle. A negative one means that the fault binds the guest.", "method": "r²SCAN, with plane waves and PAW, in a fixed periodic cell of 132 sites, in which the faults lie 23 Å apart and the guest 9.4 Å from its images. The learned potential PET-MAD, which knows no charge, relaxed 15 starts, with the guest or its neighbours pushed off each site. r²SCAN relaxed every atom, from each ideal site, keeping each start's symmetry. The plane waves faded out smoothly about a cutoff of 570 eV, with Gaussian smearing of 0.2 eV, and energies are taken to zero width. It was relaxed on 4×4×1 k-points, and its energy is on 7×7×2. The DFT code's search for lower electronic states ran on each final structure, on the coarser mesh, and included magnetic ones. PBEsol and RPBE repeated the main sites as single points on r²SCAN's structures, at 360 and 360 eV. The structures were scaled by 0.996 for PBEsol and 1.011 for RPBE, which brings the pure host to that functional's own volume. There is no spin–orbit coupling, and no vibration or temperature. Neighbours are listed out to 3.22 Å, or to 1.22 times the nearest one's distance if that is more.", "known_errors": "No segregation energy has been checked directly. The changes that they imply in an intrinsic fault's energy missed their check against four measured alloys of Cu and Ag, with 5 to 10% of solute: all fell, as measured, but the median error was 75% (8 mJ/m²), and the three of Cu fell too far. Wider or longer cells, or denser k-meshes, moved the energies of ten substitutional solutes in nonmagnetic elemental metals by 0.005 eV (5%) on average, and at most by 0.02. Larger cells weren't tried in compounds. A search with three times the starts and no symmetry changed one of 13 cases drawn at random, none of them an interstitial, by over 0.01 eV. That was Ni in TiN, by 0.06, which can leave its site in several directions. A metal's expansion is an estimate, corrected by the finer mesh's stress and a guessed stiffness, and can differ by 0.05 Å from its relaxed structure's.", "segregation_energy_on_the_site_nearest_the_fault's_middle_eV": {"r2SCAN": -0.085, "PBEsol": -0.079, "RPBE": -0.074}, "agreement": "The methods agree on the sign. They span 0.011, or 14% of their mean size.", "sites": [{"height_ang": 0.0, "segregation_energy_eV": {"r2SCAN": -0.085, "PBEsol": -0.079, "RPBE": -0.074}, "r2SCAN": {"without_the_guest": {"stacking": "cubic", "neighbours_ang": "6 Ru at 2.673, 6 Ru at 2.704", "bader_charge_e": -0.01}, "neighbours_ang": "6 Ru at 2.681, 6 Ru at 2.715", "move_off_the_site_ang": 0.0, "bader_charge_e": -0.44, "segregation_on_the_coarser_mesh_eV": -0.083}}, {"height_ang": -2.17, "segregation_energy_eV": {"r2SCAN": -0.024, "PBEsol": -0.024, "RPBE": -0.022}, "r2SCAN": {"without_the_guest": {"stacking": "hexagonal", "neighbours_ang": "3 Ru at 2.622, 3 Ru at 2.673, 6 Ru at 2.704", "bader_charge_e": 0.0}, "neighbours_ang": "3 Ru at 2.640, 2 Ru at 2.680, 1 Ru at 2.685, 6 Ru at 2.709", "move_off_the_site_ang": 0.01, "bader_charge_e": -0.43, "segregation_on_the_coarser_mesh_eV": -0.019}}, {"height_ang": -4.28, "segregation_energy_eV": {"r2SCAN": 0.022}, "r2SCAN": {"without_the_guest": {"stacking": "hexagonal", "neighbours_ang": "3 Ru at 2.622, 3 Ru at 2.643, 6 Ru at 2.704", "bader_charge_e": 0.01}, "neighbours_ang": "3 Ru at 2.636, 3 Ru at 2.650, 6 Ru at 2.710", "move_off_the_site_ang": 0.01, "bader_charge_e": -0.42, "segregation_on_the_coarser_mesh_eV": 0.025}}, {"height_ang": -8.55, "segregation_energy_eV": {"r2SCAN": -0.016}, "r2SCAN": {"without_the_guest": {"stacking": "hexagonal", "neighbours_ang": "3 Ru at 2.641, 3 Ru at 2.649, 6 Ru at 2.704", "bader_charge_e": 0.0}, "neighbours_ang": "1 Ru at 2.649, 3 Ru at 2.655, 2 Ru at 2.659, 6 Ru at 2.710", "move_off_the_site_ang": 0.01, "bader_charge_e": -0.43, "segregation_on_the_coarser_mesh_eV": -0.014}}, {"height_ang": -10.68, "role": "the reference", "stands_at_eV": 0.0, "r2SCAN": {"without_the_guest": {"stacking": "hexagonal", "neighbours_ang": "6 Ru at 2.640, 6 Ru at 2.704", "bader_charge_e": 0.0}, "neighbours_ang": "3 Ru at 2.648, 3 Ru at 2.653, 6 Ru at 2.710", "move_off_the_site_ang": 0.0, "bader_charge_e": -0.43}}], "change_in_the_fault's_energy_for_each_percent_of_those_sites_mJ_per_m2": {"about": "It's an estimate for dilute guests spread at random, with no segregation. One part sums the energies on the 5 atomic planes of Ru nearest the fault, and is uncertain by about 2.0, from the reference alone. The other is from the fault's own stress, as each per cent changes the lattice by +0.017%, taken as alike along all axes.", "r2SCAN": -2.0, "its_parts": {"from_the_sites": -2.3, "from_the_lattice": 0.2}}, "relaxation_volume_at_the_reference_from_the_cell's_pressure_r2SCAN_ang3": 0.7, "clean_fault_r2SCAN": {"energy_mJ_per_m2": 353, "expansion_along_the_normal_ang": 0.04, "volume_for_each_site_ang3": 13.52}, "perfect_crystal_r2SCAN": {"space_group": "P6_3/mmc (194)", "unstrained_cell_to_which_the_indices_refer": {"a_ang": 2.704, "b_ang": 2.704, "c_ang": 4.263, "alpha": 90.0, "beta": 90.0, "gamma": 120.0}, "bulk_modulus_at_fixed_shape_and_sites_GPa": 338}, "structures_r2SCAN": {"about": "The atoms are those nearest the guest, in Å from it, with z along the fault's normal.", "cell_ang": [[8.113, -4.684, 0.0], [0.0, 9.368, 0.0], [-1.352, 0.781, 23.483]], "at_a_height_of_0.0_ang": ["Ir 0.000 0.000 0.000", "Ru 0.005 1.562 -2.177", "Ru 1.350 0.785 2.177", "Ru -1.350 -0.785 -2.177", "Ru -0.005 -1.562 2.177", "Ru -1.360 0.785 2.177", "Ru 1.360 -0.785 -2.177", "Ru 1.357 2.351 0.000", "Ru -1.357 -2.351 0.000", "Ru 2.715 0.000 0.000", "Ru 1.357 -2.351 0.000", "Ru -2.715 0.000 0.000", "Ru -1.357 2.351 0.000", "Ru 2.701 -1.559 2.172", "Ru -2.701 1.559 -2.172", "Ru -0.005 3.127 2.172", "Ru 2.710 1.560 -2.172", "Ru -2.710 -1.560 2.172", "Ru 0.005 -3.127 -2.172", "Ru 0.006 -0.004 -4.281", "Ru -0.006 0.004 4.281", "Ru 1.348 -3.901 2.171", "Ru -1.348 3.901 -2.171", "Ru 2.709 -3.126 -2.171", "Ru 4.061 -0.783 -2.171", "Ru -4.061 0.783 2.171", "Ru -2.709 3.126 2.171", "Ru -4.056 -2.342 0.000", "Ru 0.000 4.684 0.000", "Ru -4.056 2.342 0.000"], "at_the_reference": ["Ir 0.000 0.000 0.000", "Ru -1.351 0.780 2.138", "Ru 1.352 0.786 -2.137", "Ru -0.005 -1.564 -2.137", "Ru 1.362 0.780 2.138", "Ru 0.006 -1.570 2.138", "Ru -1.362 0.786 -2.137", "Ru 1.355 2.347 0.000", "Ru 2.710 0.001 0.000", "Ru -1.355 -2.347 0.000", "Ru 1.354 -2.347 0.000", "Ru -2.710 0.001 0.000", "Ru -1.356 2.347 0.000", "Ru 2.702 -1.560 -2.130", "Ru -2.701 -1.566 2.131", "Ru 0.006 3.122 2.131", "Ru -2.711 -1.560 -2.130", "Ru -0.005 3.128 -2.130", "Ru 2.712 -1.566 2.131", "Ru -0.010 0.006 -4.261", "Ru 0.005 -0.003 4.273", "Ru -4.052 0.777 2.130", "Ru -2.699 3.120 2.130", "Ru 4.052 0.783 -2.129", "Ru 1.348 -3.901 -2.129", "Ru 1.358 -3.907 2.130", "Ru -2.710 3.126 -2.129", "Ru 4.056 2.342 0.000", "Ru 0.000 -4.684 0.000", "Ru -4.056 2.342 0.000"]}, "run_times": ["r²SCAN relaxation of the perfect crystal, in the DFT code (2 atoms): 19 s on 8 vCPUs (AMD EPYC).", "r²SCAN relaxation of a fault, with single points of it and of the perfect crystal, in the DFT code (11 atoms): 214 s on 16 vCPUs (AMD EPYC).", "a search of a guest's sites and forms on the learned potential PET-MAD (132 atoms): 56 s on 16 vCPUs (AMD EPYC).", "r²SCAN runs of the wide cell without a guest, in the DFT code, 2 runs (132 atoms): 188 to 324 s each on 16 vCPUs (AMD EPYC, Intel Xeon).", "r²SCAN relaxation and single point of a guest at one site, in the DFT code, 5 runs (132 atoms): 2,984 to 3,850 s each on 16 vCPUs (AMD EPYC).", "PBEsol search for the perfect crystal's volume, in the DFT code (2 atoms): 7 s on 8 vCPUs (AMD EPYC).", "PBEsol single points on r²SCAN's structures, in the DFT code, 3 runs (132 atoms): 535 to 759 s each on 16 vCPUs (AMD EPYC).", "RPBE search for the perfect crystal's volume, in the DFT code (2 atoms): 9 s on 8 vCPUs (AMD EPYC).", "RPBE single points on r²SCAN's structures, in the DFT code, 3 runs (132 atoms): 677 to 756 s each on 16 vCPUs (AMD EPYC)."]}